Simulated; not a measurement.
{"formula": "MgInAlTe4", "space_group": "I-4", "property": "point defect", "of": {"defect": "Te vacancy"}, "method": {"name": "r²SCAN+rVV10 supercell at one k-point, searched from several starting structures in PBEsol, corrected for its size, and set against HSE06's band edges", "program": "VASP 6.6.1, with our DFT code for the band edges and the permittivity, and pydefect 0.10.1 for the correction", "known_error": "Seven anion vacancies' levels were 0.6 eV from measured ones on average; formation energies were 0.5 eV off for Schottky and Frenkel pairs, nearly all in halides, and a like calculation of neutral oxygen vacancies was 0.8 eV off."}, "notes": ["Charges from +2 to 0 were calculated, in a supercell of 56 atoms whose images lie 12.4 Å apart. There, at one mean-value k-point, away from Γ, VASP relaxed seven defect structures with PBEsol, and then, with r²SCAN+rVV10, the best at each charge that the defect held. A relaxation stops, often at its first step in the second functional, once it is predicted to gain under 4 meV more in the first or 8 meV in the second, and that gain is counted. One that runs out of steps may have up to 50 meV left. The size correction (after Kumagai and Oba) uses a static permittivity of 9.2 to 10.1 by axis.", "The remaining notes are on the crystal's structure and ground state.", "The gap in r²SCAN+rVV10 is typically 20 to 30% too narrow, by our tests.", "With spin–orbit coupling a gap in r²SCAN+rVV10 is usually too narrow, so it needn't be nearer the real one than the gap without."], "caution": "Some of these results are doubtful; see the notes after them.", "values": {"host_band_gap_eV": 2.18, "stable_charges": null, "transition_levels": [{"charges": "+2/0", "above_valence_band_eV": 0.58, "below_conduction_band_eV": 1.61}], "formation_energy_with_fermi_level_at_valence_band_top_eV": {"+2": 0.94, "+1": 2.13, "0": 2.09}, "formation_energy_with_fermi_level_in_mid_gap_eV": 2.09, "growth_for_these_energies": {"favours_the_defect": "most", "chemical_potentials_from_elements_at_0_K_eV": {"Te": -0.46}, "in_equilibrium_with": ["solid MgAl₂Te₄ (structure by analogy)", "solid InTe (structure by analogy)", "solid MgTe from the Materials Project"]}, "opposite_growth": {"chemical_potentials_from_elements_at_0_K_eV": {"Te": 0.0}, "in_equilibrium_with": ["elemental Te"], "adds_to_formation_energy_eV": 0.46}}, "structure": {"cell": {"a": 6.198, "c": 12.212}, "sites": [["Mg", "2a", 0, 0, 0], ["In", "2c", 0, 0.5, 0.25], ["Al", "2b", 0, 0, 0.5], ["Te", "8g", 0.2144, 0.2608, 0.6303]], "relaxed_in": "r²SCAN+rVV10", "starting_structure": "a calculated one, made by putting other elements into a structure from the Materials Project or the Crystallography Open Database and relaxing it with the learned potential PET-OMat"}, "ground_state": {"method": "r²SCAN+rVV10", "program": "our DFT code", "energy_above_hull_meV_per_atom": 0, "magnetic_order": "none"}, "notes_on_the_results": {"notes": ["Aligned by the mean electrostatic potential, HSE06's valence-band top lies 0.25 eV below r²SCAN+rVV10's, and its conduction-band bottom 0.18 eV above r²SCAN+rVV10's, whose gap is 1.75 eV with the supercell's settings. These values leave out spin–orbit coupling, which narrows the ground state's gap by 0.24 eV. Unless it is said below, a deep level stays put while those edges move, so its depth changes by that edge's shift.", "The level (+2/0) takes more than one electron at once (negative U), and there the charge +1 lies 0.62 eV higher.", "At a charge of +2, its nearest Al (at first 2.63 Å away) moves about 0.7 Å outwards, its nearest Mg (at first 2.80 Å away) moves about 0.7 Å outwards, and its nearest In (at first 2.81 Å away) moves about 0.75 Å outwards. At a charge of 0, its nearest Al (at first 2.63 Å away) moves about 0.35 Å inwards, its nearest Mg (at first 2.80 Å away) moves about 0.65 Å outwards, and its nearest In (at first 2.81 Å away) moves about 0.65 Å inwards.", "No run was made at a negative charge, since the search stops where PBEsol shows no level of the defect's own for more electrons, so such a state isn't ruled out.", "A separate search, for the crystal's doping limits, found this defect lower, with a formation energy at the valence-band top of 3.87 eV at a charge of −1 and 5.73 eV at −2. So which charges are stable isn't settled, nor is any level or energy that this undercuts.", "These numbers aren't settled, and are only for information. The charges that came out stable are +2 and 0."]}, "run_times": {"this_property": ["Our DFT code, r²SCAN single point, 2 runs (7 atoms): 9 s (36 k-points) and 17 s (200 k-points) on 4 vCPUs (AMD EPYC).", "Our DFT code, r²SCAN single point with band energies, 2 runs (7 atoms, 36 k-points): 12 s (bands at 27 k-points) and 20 s (bands at 62 k-points) on 4 vCPUs (AMD EPYC).", "Our DFT code, HSE06 single point with band energies (7 atoms, 4×4×4 k-mesh, bands at 2 k-points): 43 s on 16 vCPUs (AMD EPYC).", "Our DFT code, r²SCAN single point with band energies (7 atoms, 75 k-points, bands at 4 k-points): 11 s on 4 vCPUs (Intel Xeon 6975P-C).", "Our DFT code, r²SCAN DFPT Γ-point phonons, permittivity and Born charges with their ground state (7 atoms, 75 k-points, 7×7×7 k-mesh for the density and further k-points of its own for the field's response): 2.9 min on 4 vCPUs (AMD EPYC).", "pydefect, finite-size charge corrections, 6 runs: 1 to 4 s each on 4 vCPUs (AMD EPYC), summing to 15 s.", "Its runs, timed or not, include those on the perfect crystal, and any on an element, but not those behind its hull of competing phases."]}}